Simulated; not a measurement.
{"formula": "Y2Zn2Ge3", "space_group": "Cmcm", "property": "optical response and colour of a metal", "method": {"name": "r²SCAN", "program": "dft", "known_error": "In our tests on 21 metals, its reflectance near 633 nm missed the measured one by 4 percentage points in the median, but by 19 to 28 in copper, TiN and AuAl₂, and in an earlier test by 38 in VN."}, "notes": ["The spectrum is that of independent particles, without local fields or spin–orbit coupling. The free electrons' damping isn't calculated, but taken as 0.1 eV. The transitions between bands are smeared by 0.1 eV, and their lifetimes, which would smooth peaks and dips, are left out.", "A reflectance is a flat surface's at normal incidence, and the colour is that of its mirror reflection in daylight. They and ε are means over polarisations. The film is free-standing and has that mean ε, and the sunlight is AM1.5G. The sphere is far smaller than the wavelength, and a value for a range is a mean over photon energy. The dip is the lowest clear local minimum from 390 to 750 nm, and its place is only rough.", "The lowest plasmon is taken as the first energy at which ε₁ rises through zero with an ε₂ under 2, or under 5 if that zero is sharp. The strongest peak of energy loss can lie far higher. Over 8 eV ε₁ often grazes zero, so the plasmon can be many eV wide, and another zero could have counted. Its energy hasn't been tested against measurement."], "structure": {"cell": {"a": 4.186, "b": 20.156, "c": 6.615}, "sites": [["Y", "4c", 0, 0.035, 0.25], ["Y", "4c", 0, 0.8447, 0.25], ["Zn", "8f", 0, 0.3103, 0.5513], ["Ge", "4c", 0, 0.2206, 0.25], ["Ge", "8f", 0, 0.4312, 0.0569]], "relaxed_in": "r²SCAN", "starting_structure": "a calculated one from the Alexandria database"}, "values": {"unscreened_plasma_energy_of_free_electrons_eV": 2.32, "least_unscreened_plasma_energy_over_polarisations_eV": 2.05, "polarisation_of_plasmon_and_onset": "along a", "lowest_plasmon_eV": 15.31, "interband_onset_eV": null, "reflectance_percent": {"450 nm": 53, "550 nm": 50, "633 nm": 50, "650 nm": 50}, "permittivity_at_633_nm": {"ε1": 4.7, "ε2": 19}, "dip_in_reflectance": {"wavelength_nm": 630, "reflectance_percent": 50}, "interband_ε2": {"0.5 eV": 47, "0.75 eV": 40, "1 eV": 46, "1.25 eV": 38, "1.5 eV": 30, "2 eV": 19, "3 eV": 22, "5 eV": 7.9}, "colour_CIELAB": {"L*": 76, "a*": 0, "b*": -2, "C*": 2}, "sunlight_absorbed_by_an_opaque_piece_percent": 44, "daylight_through_a_10_nm_film_percent": 22, "width_of_hyperbolic_range_eV": 0.0, "absorption_of_a_small_sphere_in_water_um2_per_um3": {"400 to 700 nm": 11, "700 to 1350 nm": 4.4}, "mean_interband_ε2_from_800_to_2500_nm": 40}, "ground_state": {"method": "r²SCAN", "program": "dft", "energy_above_hull_meV_per_atom": 116, "magnetic_order": "none"}, "notes_on_the_results": {"notes": ["The free electrons' plasma energy is 2.32 eV (2.5 along a, 2.0 along b and 2.4 along c). The plasmon is given for light polarised along a, where the crystal conducts best. That polarisation's ε₁ first rises through zero at 0.45 eV, but with an ε₂ of 54 that is too damped to count as a plasmon. The lowest zero that is sharp, or has little loss, is the plasmon at 15.31 eV.", "Up to 8 eV, the mean ε₂ of the transitions between bands has a local peak of 23 at 3.1 eV. For light polarised along a, the ε₂ of the transitions between bands is already over 1 at 0.3 eV, the lowest energy that is looked at, so no onset is given. A clear window, in which it stays under 1 just above the plasmon, is looked for only where the plasmon lies under 5 eV.", "At 633 nm, by axis, ε is 4.9 + 16i along a, −1.5 + 22i along b and 11 + 18i along c. Depending on the polarisation, it reflects 46% along a, 56% along b and 47% along c, a contrast of 10 points.", "The absorption of a small sphere of it in water has no strong, clear peak between 0.5 and 5 eV, but rises to 64 μm² per μm³ by 5 eV. The sphere's plasmon needs ε₁ near −3.5 and a small ε₂.", "From 1.19 eV to 3.17 eV, ε₁ is negative for one polarisation and positive for another, and that is the widest of several such stretches. But to count as hyperbolic it has to be larger in size than ε₂ in both, and no such range is 0.05 eV wide. Within that stretch it comes nearest at 1.68 eV, where ε is −1.9 + 22i along a, −9.3 + 27i along b and 7.2 + 22i along c."]}, "run_times": {"this_property": ["r²SCAN single point with independent-particle optics (14 atoms, 288 k-points, 190 bands, k·p interpolation between the k-points): 1.7 min on 16 vCPUs (Intel Xeon)."]}}